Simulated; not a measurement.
{"material": "amorphous Hf₀.₈Mg₀.₂O₁.₈ on monolayer MoSe₂", "family": "amorphous insulators on monolayer channels", "design": {"channel": "MoSe2", "host": "Hf", "guest": "Mg", "share": 0.2, "nitrogen": 0}, "what": "one periodic stack of amorphous Hf₀.₈Mg₀.₂O₁.₈ and monolayer MoSe₂, with two interfaces", "formula": "Hf36Mg9Mo12H8O85Se24", "method": "A stack is periodic, with one perfect trigonal prismatic sheet of 12 formula units between the two faces of a film of the insulator. The film was melted and quenched alone by the learned potential PET-MAD, with every mass set to 25 u, and four hydrogens on each face, which extra anions balance (two H₂O in an oxide). Restraints kept it within 21 Å, the anions apart, and each hydrogen on an anion near its face. That potential, with D3's dispersion, laid the sheet on the film and set the stack's height. Then r²SCAN+rVV10 relaxed its atoms for up to about eight steps at Γ, and r²SCAN at one other k-point lined up the sheet and the film's middle by the potentials at their atoms. The insulator's edges are medians over 6 cells of the glass alone, which PET-MAD quenched and r²SCAN relaxed. They are from PBE0 with 1/ε∞ of exact exchange, in one snapshot of PET-MAD's zero-point and 300 K vibrations. The sheet is cut from the 2H crystal, as r²SCAN+rVV10 relaxes that. Its edges are the free sheet's in HSE06, each moved as spin–orbit coupling moves r²SCAN's. The code is our DFT code, but for the crystal, the spin–orbit shifts and the glass's ε∞, which are VASP's.", "check_against_measurements": {"summary": "This method failed its check, against 20 barriers for holes by photoemission on MoS₂ and WS₂ of one or more layers. A change of insulator was 1.31 eV off (root mean square), where 0.5 was allowed and predicting no change gives 1.28. The values were 1.0 eV off, and the worst, one each of TiO₂ and ZnO, 2.5 eV. Three changes of channel on silica were 0.95 eV off, against 0.57. Six conduction edges by internal photoemission were from 0.4 eV too low to 1.4 eV too high. These figures are from before hydrogen was tethered to the anions in the melt. The channel's gap, which the barrier for electrons subtracts, is unchecked, as are the density, the permittivity and the bonds.", "properties": {}}, "caveats": ["The barriers rest on the dipoles of the film's faces, which the potential and the assumed amount of hydrogen set, and the standard errors leave that out. The potential feels no long-range field, and nothing keeps a film unpolarised. So a stack's barriers are for the film's middle, between faces whose own can differ by 2 eV. An insulator that is grown on a sheet may meet it quite differently, and its screening of the sheet's gap isn't included.", "A stack has a gap if r²SCAN gives it over 0.3 eV at its one k-point. The others are averaged in, and the mean is unsound if they are the majority.", "By our own rule, a cell is partly crystallised if its cations' strongest Bragg peak is over half a perfect crystal's. Glassy ones have 0.15 to 0.4 of it, and some lie between.", "The hybrid's gaps of these glasses can miss those of real films by about 2 eV either way. Silica's is 9.9 eV against a measured 8.9 (Afanas'ev and Stesmans, 2000).", "The quick quench leaves defects in some films, such as molecules of water, or silicon with under four anions."], "this_stack": {"electron_barrier_ev": 2.112, "hole_barrier_ev": 2.278, "r2scan_gap_at_one_k_point_ev": 1.996}, "mean_of_all_stacks": {"electron_barrier_ev": 2.124, "hole_barrier_ev": 2.266, "percent_with_a_gap": 100.0}, "partly_crystallised": false, "strongest_bragg_peak_of_the_cations": 0.236, "closest_pair_across_without_hydrogen": {"atoms": "Se–O", "angstrom": 3.15}, "hydrogens_on_no_anion": 0, "oxygens_with_two_or_more_hydrogens": 1, "quench_ps": 14.7, "structure_from_learned_potential": {"lattice_angstrom": [[11.46, 0.0, 0.0], [-5.73, 9.924, 0.0], [0.0, 0.0, 25.12]], "sites_fractional": [["Mo", 0.1531, 0.6616, 0.0655], ["Se", 0.8188, 0.3268, 0.9989], ["Se", 0.8196, 0.3267, 0.1313], ["Mo", 0.3198, 0.9945, 0.0661], ["Se", 0.9869, 0.6603, 0.9994], ["Se", 0.9863, 0.6607, 0.1314], ["Mo", 0.1528, 0.1597, 0.0647], ["Se", 0.8194, 0.8256, 0.999], ["Se", 0.8187, 0.8267, 0.1311], ["Mo", 0.3206, 0.4936, 0.0648], ["Se", 0.9855, 0.1596, 0.9989], ["Se", 0.9827, 0.1567, 0.1293], ["Mo", 0.4855, 0.8266, 0.0656], ["Se", 0.1521, 0.4933, 0.9999], ["Se", 0.153, 0.4932, 0.1299], ["Mo", 0.4867, 0.3266, 0.0651], ["Se", 0.1534, 0.9932, 0.9996], ["Se", 0.1519, 0.9941, 0.1313], ["Mo", 0.6526, 0.6609, 0.0655], ["Se", 0.3201, 0.3266, 0.9989], ["Se", 0.3202, 0.3267, 0.1303], ["Mo", 0.8176, 0.9911, 0.0644], ["Se", 0.4861, 0.6609, 0.9991], ["Se", 0.4854, 0.6598, 0.1314], ["Mo", 0.653, 0.1604, 0.0651], ["Se", 0.3198, 0.8292, 0.0003], ["Se", 0.3196, 0.8274, 0.1319], ["Mo", 0.8204, 0.4937, 0.0654], ["Se", 0.486, 0.1599, 0.9994], ["Se", 0.4875, 0.1613, 0.1314], ["Mo", 0.9858, 0.8267, 0.0654], ["Se", 0.6536, 0.4947, 0.0001], ["Se", 0.6531, 0.494, 0.1313], ["Mo", 0.9846, 0.3257, 0.0649], ["Se", 0.6514, 0.993, 0.999], ["Se", 0.6529, 0.9933, 0.131], ["O", 0.5425, 0.6267, 0.571], ["Hf", 0.8097, 0.3173, 0.7202], ["Hf", 0.7129, 0.1464, 0.3373], ["O", 0.9696, 0.9965, 0.7201], ["Mg", 0.3544, 0.9362, 0.3098], ["Hf", 0.2425, 0.1069, 0.4645], ["Hf", 0.3216, 0.8521, 0.4453], ["Hf", 0.2772, 0.7422, 0.8213], ["Hf", 0.0299, 0.3181, 0.3052], ["Hf", 0.0162, 0.6539, 0.7414], ["O", 0.0388, 0.3244, 0.6299], ["O", 0.0998, 0.4916, 0.55], ["O", 0.2439, 0.0089, 0.6302], ["O", 0.5763, 0.7014, 0.2753], ["O", 0.6577, 0.3338, 0.8907], ["O", 0.8412, 0.209, 0.278], ["O", 0.3648, 0.5684, 0.6934], ["O", 0.2913, 0.7203, 0.5019], ["Hf", 0.0744, 0.8567, 0.366], ["O", 0.6208, 0.8535, 0.7003], ["O", 0.0783, 0.7292, 0.8173], ["O", 0.4522, 0.8298, 0.6002], ["O", 0.0872, 0.1074, 0.6316], ["O", 0.7166, 0.943, 0.3562], ["Hf", 0.0219, 0.5794, 0.5987], ["O", 0.5468, 0.0005, 0.3046], ["O", 0.452, 0.9751, 0.6855], ["O", 0.105, 0.0391, 0.4011], ["O", 0.1147, 0.8256, 0.4484], ["O", 0.4709, 0.8584, 0.3986], ["O", 0.9495, 0.9001, 0.3097], ["O", 0.1144, 0.3714, 0.4586], ["O", 0.6944, 0.377, 0.6821], ["O", 0.4705, 0.2684, 0.5706], ["Hf", 0.8423, 0.4928, 0.3756], ["Hf", 0.646, 0.9396, 0.4386], ["Hf", 0.308, 0.4827, 0.4144], ["O", 0.8451, 0.7942, 0.5254], ["O", 0.4505, 0.7523, 0.8101], ["O", 0.1649, 0.7912, 0.5723], ["O", 0.9211, 0.2006, 0.3743], ["O", 0.1869, 0.3094, 0.7156], ["Mg", 0.6343, 0.3216, 0.6115], ["O", 0.9895, 0.6645, 0.3417], ["Hf", 0.461, 0.7348, 0.529], ["Mg", 0.7844, 0.8341, 0.7142], ["O", 0.0908, 0.0034, 0.5183], ["O", 0.0788, 0.1654, 0.3187], ["O", 0.6088, 0.7582, 0.4722], ["O", 0.1818, 0.6175, 0.7562], ["Mg", 0.549, 0.122, 0.5147], ["O", 0.9378, 0.708, 0.6083], ["O", 0.7743, 0.2376, 0.5119], ["Hf", 0.7024, 0.5366, 0.7253], ["O", 0.5553, 0.3991, 0.7721], ["Mg", 0.5357, 0.5378, 0.311], ["O", 0.6786, 0.3071, 0.3562], ["O", 0.64, 0.5842, 0.6591], ["Hf", 0.2863, 0.8464, 0.6353], ["O", 0.6479, 0.2003, 0.7698], ["Hf", 0.6174, 0.9744, 0.6394], ["O", 0.8327, 0.4828, 0.7708], ["O", 0.5196, 0.4745, 0.4495], ["O", 0.2789, 0.2538, 0.5177], ["Hf", 0.2928, 0.1982, 0.6081], ["O", 0.9757, 0.2008, 0.532], ["O", 0.1061, 0.5092, 0.2616], ["O", 0.1422, 0.8152, 0.6947], ["Hf", 0.782, 0.4284, 0.5036], ["O", 0.7003, 0.1305, 0.4204], ["O", 0.3345, 0.7447, 0.2956], ["O", 0.2146, 0.4549, 0.344], ["O", 0.4321, 0.3403, 0.3223], ["O", 0.4952, 0.6291, 0.3761], ["Hf", 0.0029, 0.1757, 0.6894], ["O", 0.8435, 0.8554, 0.6372], ["Hf", 0.4988, 0.6875, 0.7485], ["O", 0.6762, 0.5362, 0.3581], ["Hf", 0.4764, 0.4348, 0.5278], ["O", 0.4076, 0.3183, 0.669], ["Hf", 0.75, 0.6885, 0.592], ["O", 0.6779, 0.5006, 0.551], ["Hf", 0.8436, 0.2195, 0.5857], ["O", 0.3784, 0.1388, 0.3947], ["O", 0.2367, 0.8276, 0.3679], ["O", 0.835, 0.4022, 0.5871], ["O", 0.7986, 0.1554, 0.6729], ["O", 0.5923, 0.2966, 0.4709], ["O", 0.6258, 0.1407, 0.5981], ["O", 0.7897, 0.563, 0.4444], ["O", 0.858, 0.0307, 0.4526], ["O", 0.9687, 0.6005, 0.5183], ["O", 0.3287, 0.1382, 0.7582], ["O", 0.8908, 0.7207, 0.7187], ["O", 0.3504, 0.5238, 0.5009], ["O", 0.9854, 0.3229, 0.7373], ["Hf", 0.9054, 0.2376, 0.4539], ["Mg", 0.4518, 0.5187, 0.6398], ["Hf", 0.6872, 0.6601, 0.4217], ["O", 0.7611, 0.0105, 0.5834], ["Hf", 0.3603, 0.3185, 0.7441], ["Hf", 0.5209, 0.7962, 0.3216], ["Mg", 0.6686, 0.3528, 0.8183], ["O", 0.9049, 0.4226, 0.4417], ["O", 0.6622, 0.6783, 0.7613], ["O", 0.3533, 0.0223, 0.4872], ["Hf", 0.0334, 0.9089, 0.6623], ["O", 0.2002, 0.6398, 0.6418], ["Hf", 0.0286, 0.8028, 0.5213], ["O", 0.1344, 0.2984, 0.2333], ["Hf", 0.1553, 0.4826, 0.696], ["Hf", 0.4517, 0.0669, 0.7537], ["O", 0.2201, 0.0007, 0.311], ["Hf", 0.1654, 0.3663, 0.5397], ["Hf", 0.5288, 0.3296, 0.3975], ["O", 0.9714, 0.4401, 0.3432], ["O", 0.5289, 0.9338, 0.4992], ["O", 0.3673, 0.9371, 0.8089], ["O", 0.2299, 0.667, 0.8927], ["Hf", 0.1629, 0.6201, 0.3371], ["O", 0.2208, 0.6182, 0.4128], ["Hf", 0.2551, 0.1797, 0.3404], ["O", 0.3134, 0.3946, 0.5926], ["O", 0.8626, 0.8178, 0.401], ["O", 0.2893, 0.2935, 0.4121], ["Mg", 0.1019, 0.5569, 0.4761], ["Hf", 0.9219, 0.0161, 0.3702], ["O", 0.9736, 0.5083, 0.6831], ["O", 0.3827, 0.4858, 0.7899], ["Mg", 0.9057, 0.9965, 0.5296], ["H", 0.1843, 0.5442, 0.2391], ["H", 0.8648, 0.8189, 0.3031], ["H", 0.1082, 0.2054, 0.2267], ["H", 0.1288, 0.337, 0.1995], ["H", 0.2822, 0.6424, 0.915], ["H", 0.4318, 0.4981, 0.8225], ["H", 0.0243, 0.7125, 0.8487], ["H", 0.6528, 0.3962, 0.9145]]}, "structure_after_r2scan": {"lattice_angstrom": [[11.46, 0.0, 0.0], [-5.73, 9.924, 0.0], [0.0, 0.0, 25.12]], "sites_fractional": [["Mo", 0.1571, 0.6513, 0.0688], ["Se", 0.8225, 0.3156, 0.0021], ["Se", 0.8238, 0.3158, 0.1354], ["Mo", 0.3241, 0.9837, 0.0696], ["Se", 0.9906, 0.6496, 0.0025], ["Se", 0.9902, 0.6495, 0.1354], ["Mo", 0.1565, 0.149, 0.0683], ["Se", 0.8227, 0.8146, 0.0027], ["Se", 0.8227, 0.8154, 0.1355], ["Mo", 0.3251, 0.4824, 0.0682], ["Se", 0.9885, 0.1478, 0.0023], ["Se", 0.9873, 0.1462, 0.1337], ["Mo", 0.4895, 0.8156, 0.0695], ["Se", 0.1565, 0.4826, 0.003], ["Se", 0.1574, 0.4829, 0.1329], ["Mo", 0.4908, 0.3151, 0.0687], ["Se", 0.157, 0.9819, 0.0029], ["Se", 0.156, 0.9831, 0.1352], ["Mo", 0.6564, 0.6496, 0.0693], ["Se", 0.3244, 0.3153, 0.0021], ["Se", 0.325, 0.3154, 0.1341], ["Mo", 0.8217, 0.9805, 0.0686], ["Se", 0.4906, 0.6503, 0.0026], ["Se", 0.4892, 0.6484, 0.1356], ["Mo", 0.6571, 0.1496, 0.069], ["Se", 0.3245, 0.8184, 0.0035], ["Se", 0.3233, 0.8166, 0.1358], ["Mo", 0.8247, 0.4824, 0.0689], ["Se", 0.4905, 0.1488, 0.0025], ["Se", 0.4913, 0.1499, 0.1355], ["Mo", 0.9894, 0.8154, 0.069], ["Se", 0.6577, 0.4838, 0.0036], ["Se", 0.6573, 0.4824, 0.1351], ["Mo", 0.988, 0.3143, 0.0684], ["Se", 0.6554, 0.9819, 0.0028], ["Se", 0.6565, 0.9822, 0.1354], ["O", 0.5417, 0.6305, 0.5704], ["Hf", 0.8086, 0.3183, 0.72], ["Hf", 0.7146, 0.1484, 0.3357], ["O", 0.969, 0.998, 0.719], ["Mg", 0.3547, 0.9403, 0.3068], ["Hf", 0.2399, 0.1126, 0.4635], ["Hf", 0.3212, 0.8535, 0.444], ["Hf", 0.2759, 0.7415, 0.8209], ["Hf", 0.0313, 0.3227, 0.3041], ["Hf", 0.0157, 0.6558, 0.7404], ["O", 0.0384, 0.3253, 0.628], ["O", 0.0975, 0.4952, 0.5498], ["O", 0.2436, 0.0109, 0.6292], ["O", 0.5764, 0.7063, 0.2737], ["O", 0.65, 0.3378, 0.8901], ["O", 0.8435, 0.2139, 0.2766], ["O", 0.3646, 0.5696, 0.6926], ["O", 0.2902, 0.7228, 0.5014], ["Hf", 0.0792, 0.8629, 0.3648], ["O", 0.6183, 0.8554, 0.7002], ["O", 0.0799, 0.7354, 0.8151], ["O", 0.4524, 0.8337, 0.5989], ["O", 0.0849, 0.1074, 0.63], ["O", 0.7163, 0.9506, 0.354], ["Hf", 0.0202, 0.5822, 0.5984], ["O", 0.547, 0.0062, 0.3026], ["O", 0.4519, 0.9789, 0.6849], ["O", 0.1018, 0.0384, 0.4002], ["O", 0.1125, 0.824, 0.4471], ["O", 0.4707, 0.8601, 0.397], ["O", 0.9509, 0.901, 0.3094], ["O", 0.1128, 0.3806, 0.4588], ["O", 0.6955, 0.3779, 0.6812], ["O", 0.4687, 0.2703, 0.5693], ["Hf", 0.8444, 0.4981, 0.374], ["Hf", 0.6453, 0.9428, 0.4372], ["Hf", 0.3056, 0.4837, 0.4141], ["O", 0.8435, 0.7954, 0.5237], ["O", 0.4481, 0.7505, 0.8097], ["O", 0.1634, 0.7926, 0.5716], ["O", 0.9225, 0.2056, 0.3733], ["O", 0.1859, 0.3099, 0.714], ["Mg", 0.6329, 0.3237, 0.6107], ["O", 0.9931, 0.6702, 0.3415], ["Hf", 0.4599, 0.7378, 0.5281], ["Mg", 0.7832, 0.8362, 0.7139], ["O", 0.0889, 0.0053, 0.517], ["O", 0.0752, 0.1659, 0.3172], ["O", 0.6066, 0.7607, 0.4714], ["O", 0.1805, 0.6192, 0.7557], ["Mg", 0.5457, 0.1232, 0.5135], ["O", 0.9369, 0.7126, 0.6067], ["O", 0.7744, 0.241, 0.5107], ["Hf", 0.7023, 0.5378, 0.7242], ["O", 0.5538, 0.3991, 0.7699], ["Mg", 0.5374, 0.5437, 0.3104], ["O", 0.6825, 0.3109, 0.3544], ["O", 0.6392, 0.5825, 0.6576], ["Hf", 0.2857, 0.8486, 0.6344], ["O", 0.647, 0.2015, 0.7696], ["Hf", 0.6165, 0.9771, 0.6388], ["O", 0.8323, 0.4848, 0.77], ["O", 0.5093, 0.4708, 0.4468], ["O", 0.2764, 0.2572, 0.5172], ["Hf", 0.2913, 0.1995, 0.6071], ["O", 0.9748, 0.2036, 0.5306], ["O", 0.1075, 0.5151, 0.2608], ["O", 0.1403, 0.816, 0.6932], ["Hf", 0.7806, 0.4307, 0.5025], ["O", 0.6999, 0.1339, 0.4191], ["O", 0.3344, 0.7479, 0.2941], ["O", 0.2153, 0.4606, 0.3433], ["O", 0.4313, 0.3479, 0.3247], ["O", 0.498, 0.6354, 0.3749], ["Hf", 0.0024, 0.1767, 0.6878], ["O", 0.8392, 0.8558, 0.6368], ["Hf", 0.4975, 0.688, 0.7478], ["O", 0.6783, 0.5401, 0.356], ["Hf", 0.4738, 0.4368, 0.5266], ["O", 0.4058, 0.3177, 0.6683], ["Hf", 0.7481, 0.6913, 0.5905], ["O", 0.6755, 0.5033, 0.5491], ["Hf", 0.8419, 0.2217, 0.5843], ["O", 0.3769, 0.1516, 0.3959], ["O", 0.2413, 0.8358, 0.3664], ["O", 0.8328, 0.405, 0.5861], ["O", 0.7974, 0.1581, 0.6717], ["O", 0.5912, 0.2979, 0.4703], ["O", 0.6245, 0.1429, 0.5972], ["O", 0.7817, 0.5599, 0.4429], ["O", 0.8574, 0.0348, 0.4512], ["O", 0.966, 0.6032, 0.5171], ["O", 0.326, 0.1375, 0.7577], ["O", 0.8897, 0.7216, 0.7174], ["O", 0.3493, 0.5267, 0.5007], ["O", 0.9855, 0.325, 0.736], ["Hf", 0.9055, 0.242, 0.4526], ["Mg", 0.4515, 0.5199, 0.6391], ["Hf", 0.6826, 0.6614, 0.4206], ["O", 0.7588, 0.012, 0.5819], ["Hf", 0.3583, 0.3173, 0.7432], ["Hf", 0.5212, 0.8011, 0.32], ["Mg", 0.6677, 0.355, 0.8173], ["O", 0.9035, 0.4262, 0.4402], ["O", 0.6601, 0.678, 0.7601], ["O", 0.3499, 0.0248, 0.4853], ["Hf", 0.0307, 0.9089, 0.6609], ["O", 0.1997, 0.6424, 0.6415], ["Hf", 0.0284, 0.8054, 0.5203], ["O", 0.1478, 0.3101, 0.2351], ["Hf", 0.1549, 0.4838, 0.6953], ["Hf", 0.4511, 0.0685, 0.7533], ["O", 0.2239, 0.0095, 0.3107], ["Hf", 0.1634, 0.3701, 0.54], ["Hf", 0.5374, 0.3343, 0.396], ["O", 0.9726, 0.4448, 0.342], ["O", 0.5272, 0.937, 0.4971], ["O", 0.3678, 0.9364, 0.8073], ["O", 0.2252, 0.6673, 0.892], ["Hf", 0.1627, 0.6248, 0.3363], ["O", 0.2208, 0.6248, 0.4119], ["Hf", 0.2535, 0.1871, 0.3407], ["O", 0.3122, 0.3969, 0.5922], ["O", 0.8533, 0.8203, 0.3999], ["O", 0.2648, 0.2903, 0.4121], ["Mg", 0.1011, 0.5599, 0.4755], ["Hf", 0.9202, 0.018, 0.3688], ["O", 0.9735, 0.5097, 0.6823], ["O", 0.3791, 0.4845, 0.7888], ["Mg", 0.9038, 0.9983, 0.5273], ["H", 0.1878, 0.5535, 0.2391], ["H", 0.8678, 0.8175, 0.3033], ["H", 0.1175, 0.2174, 0.2254], ["H", 0.1512, 0.3588, 0.2027], ["H", 0.2588, 0.6294, 0.9176], ["H", 0.4214, 0.4959, 0.823], ["H", 0.0334, 0.7404, 0.846], ["H", 0.629, 0.3931, 0.912]]}, "definitions": "The barrier for holes is the channel's valence edge less the insulator's, and that for electrons is the insulator's conduction edge less the channel's. By our own rule, the glass's valence edge passes over one filled level for every 20 anions, which in oxides usually puts it 0.2 to 0.7 eV under the highest, and with nitrogen can put it further. Its conduction edge passes over up to as many empty levels that are spread over fewer than ten atoms.", "run_times": ["r²SCAN and HSE06 on the channel in our DFT code, 2 runs (3 to 12 atoms): 10 to 58 s each on 16 vCPUs (AMD EPYC).", "melt, quench and vibrations of the glass with PET-MAD, 6 runs (98 atoms): 1,162 to 2,651 s each on 4 vCPUs (AMD EPYC, Intel Xeon).", "r²SCAN relaxation of the glass in our DFT code, 6 runs (98 atoms): 187 to 298 s each on 16 vCPUs (AMD EPYC).", "levels of the glass in our DFT code, once with HSE06 and twice with dielectric-dependent PBE0, 6 runs (98 atoms): 358 to 426 s each on 16 vCPUs (AMD EPYC).", "melt and quench of the film with PET-MAD, 16 runs (138 atoms): 1,072 to 2,748 s each on 4 vCPUs (AMD EPYC, Intel Xeon).", "relaxation of the sheet on the film with PET-MAD and D3, 16 runs (174 atoms): 331 to 861 s each on 4 vCPUs (AMD EPYC, Intel Xeon).", "r²SCAN+rVV10 relaxation of the stack in our DFT code, 16 runs (174 atoms): 94 to 286 s each on 16 vCPUs (AMD EPYC, Intel Xeon)."]}